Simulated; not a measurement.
{"formula": "ScZr2Al6", "space_group": "P6/mmm", "property": "electric field gradients and quadrupole couplings", "method": {"name": "r²SCAN", "program": "dft", "known_error": "In our tests on 74 crystals, 83 quadrupole couplings of various elements lay typically 10% from the measured ones, and within 25% four times in five, though small ones can be far off."}, "notes": ["The gradients are for atoms at rest. Vzz is the tensor's principal value of largest size. A coupling is the size of eQVzz/h, for the isotope's tabulated quadrupole moment Q (Stone, IAEA, INDC(NDS)-0833, 2021)."], "caution": "Some of these results are doubtful; see the notes after them.", "structure": {"cell": {"a": 7.666, "c": 3.186}, "sites": [["Sc", "1a", 0, 0, 0], ["Zr", "2c", "1/3", "2/3", 0], ["Al", "6k", 0.3328, 0, 0.5]], "relaxed_in": "r²SCAN", "starting_structure": "a calculated one from the Alexandria database"}, "values": {"sites": {"Sc": {"Vzz_1e21_V_per_m2": -3.39, "asymmetry": 0.0, "isotope": "45Sc", "quadrupole_coupling_size_MHz": 18.0, "highest_NQR_line_MHz": 3.87}, "Zr": {"Vzz_1e21_V_per_m2": -9.06, "asymmetry": 0.0, "isotope": "91Zr", "quadrupole_coupling_size_MHz": 38.6, "highest_NQR_line_MHz": 11.6}, "Al": {"Vzz_1e21_V_per_m2": 1.87, "asymmetry": 0.06, "Vzz_axis": "along c", "isotope": "27Al", "quadrupole_coupling_size_MHz": 6.64, "highest_NQR_line_MHz": 1.99}}}, "ground_state": {"method": "r²SCAN", "program": "dft", "energy_above_hull_meV_per_atom": 80, "magnetic_order": "none"}, "notes_on_the_results": {"notes": ["By Löwdin's projections, Al's p orbital along the axis of Vzz holds 0.76 electrons, and the two across it 0.80 each on average. These counts move charge from anions to cations, so they compare only between sites with like neighbours, and to about 0.03 electron. In our tests an imbalance of under 0.2 electron followed the gradient poorly.", "At Sc and Zr, a coarser mesh of k-points may change the gradient by up to a quarter, or by 0.04 × 10²¹ V/m² where it is small."]}, "run_times": {"this_property": ["r²SCAN single point with electric field gradients (9 atoms, 3,146 k-points): 9 s on 16 vCPUs (AMD EPYC).", "r²SCAN single point with electric field gradients (9 atoms, 1,620 k-points): 20 s on 4 vCPUs (AMD EPYC).", "r²SCAN single point (9 atoms, 735 k-points): 11 s on 4 vCPUs (AMD EPYC).", "Together these used 4.5 vCPU-minutes."]}}